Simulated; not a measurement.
{"formula": "Ca2HfTaP4", "space_group": "P2/m", "property": "plasma frequency and Fermi velocity", "method": {"name": "r²SCAN", "program": "The DFT code and BoltzTraP2 26.3.1", "known_error": "In our tests on 28 metals, its plasma frequencies missed the measured ones by 13% in the median and were mostly too high, most of all in the magnets Fe and FeSn, at 1.7 and 2.6 times the measured."}, "notes": ["BoltzTraP2 interpolated the bands from 931 irreducible k-points. The sums over the Fermi surface are at 300 K, without spin–orbit coupling. The plasma frequency is Drude's, unscreened. All electrons are taken to have one mean free path λ, which isn't calculated. Correlations that make electrons heavier are left out."], "values": {"plasma_frequency_eV": 3.7, "rms_fermi_velocity_1e5_m_per_s": 6.19, "resistivity_times_mean_free_path_1e-16_ohm_m2": 22.9, "lowest_plasma_frequency_eV": 2.63, "highest_plasma_frequency_eV": 4.35, "resistivity_times_mean_free_path_along_best_axis_1e-16_ohm_m2": 16.9, "resistivity_times_mean_free_path_along_worst_axis_1e-16_ohm_m2": 42.3}, "structure": {"cell": {"a": 6.495, "b": 3.743, "c": 6.926, "beta": 108.08}, "sites": [["Ca", "1a", 0, 0, 0], ["Ca", "1e", 0.5, 0.5, 0], ["Hf", "1f", 0, 0.5, 0.5], ["Ta", "1g", 0.5, 0, 0.5], ["P", "2m", 0.2467, 0, 0.721], ["P", "2n", 0.2666, 0.5, 0.2817]], "relaxed_in": "r²SCAN", "starting_structure": "a calculated one from the Alexandria database"}, "ground_state": {"method": "r²SCAN", "program": "dft", "energy_above_hull_meV_per_atom": 54, "magnetic_order": "none"}, "notes_on_the_results": {"notes": ["The plasma frequency is 4.35 eV along b, 3.90 at 6° from a and 2.63 at 6° from the normal to the ab plane, with a root mean square of 3.70. On their own k-mesh, these sums have 0.27 states per eV and atom at the Fermi level.", "The resistivity times λ is 16.9 × 10⁻¹⁶ Ω m² along b, 20.7 at 7° from a and 42.3 at 7° from the normal to the ab plane, with a harmonic mean of 22.9."]}, "run_times": {"this_property": ["r²SCAN single point with band energies, 5 runs (8 atoms, 280 k-points): from 8 s (bands at 144 k-points) to 16 s (bands at 931 k-points) on 16 vCPUs (AMD EPYC), summing to 59 s.", "BoltzTraP2, band interpolation and Boltzmann transport, 3 runs (8 atoms, 6 bands): from 5 s (144 irreducible k-points) to 10 s (931 irreducible k-points) on 4 vCPUs (AMD EPYC), summing to 21 s.", "Together these used 17 vCPU-minutes."]}}